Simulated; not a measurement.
{"formula": "La2Pd6GaB", "space_group": "Pmmn", "property": "optical response and colour of a metal", "method": {"name": "r²SCAN", "program": "dft", "known_error": "In our tests on 21 metals, its reflectance near 633 nm missed the measured one by 4 percentage points in the median, but by 19 to 28 in copper, TiN and AuAl₂, and in an earlier test by 38 in VN."}, "notes": ["The spectrum is that of independent particles, without local fields or spin–orbit coupling. The free electrons' damping isn't calculated, but taken as 0.1 eV. The transitions between bands are smeared by 0.1 eV, and their lifetimes, which would smooth peaks and dips, are left out.", "A reflectance is a flat surface's at normal incidence, and the colour is that of its mirror reflection in daylight. They and ε are means over polarisations. The film is free-standing and has that mean ε, and the sunlight is AM1.5G. The sphere is far smaller than the wavelength, and a value for a range is a mean over photon energy.", "r²SCAN misplaces the f levels of La, so the transitions from or to them are unreliable.", "The lowest plasmon is taken as the first energy at which ε₁ rises through zero with an ε₂ under 2, or under 5 if that zero is sharp. The strongest peak of energy loss can lie far higher. Over 8 eV ε₁ often grazes zero, so the plasmon can be many eV wide, and another zero could have counted. Its energy hasn't been tested against measurement."], "structure": {"origin_choice": 2, "cell": {"a": 5.764, "b": 8.735, "c": 7.316}, "sites": [["La", "4e", 0.25, 0.5301, 0.2169], ["Pd", "4e", 0.25, 0.5084, 0.6521], ["Pd", "4f", 0.0135, 0.25, 0.5122], ["Pd", "4f", 0.5057, 0.25, 0.1028], ["Ga", "2a", 0.25, 0.25, 0.8221], ["B", "2b", 0.25, 0.75, 0.6848]], "relaxed_in": "r²SCAN", "starting_structure": "a calculated one from the Alexandria database"}, "values": {"unscreened_plasma_energy_of_free_electrons_eV": 2.82, "least_unscreened_plasma_energy_over_polarisations_eV": 2.69, "polarisation_of_plasmon_and_onset": "along b", "lowest_plasmon_eV": 10.92, "interband_onset_eV": null, "reflectance_percent": {"450 nm": 45, "550 nm": 48, "633 nm": 50, "650 nm": 50}, "permittivity_at_633_nm": {"ε1": -0.29, "ε2": 16}, "interband_ε2": {"0.5 eV": 71, "0.75 eV": 52, "1 eV": 31, "1.25 eV": 22, "1.5 eV": 18, "2 eV": 16, "3 eV": 11, "5 eV": 7.7}, "plasmonic_quality_−ε1/ε2_at_633_nm": 0.02, "colour_CIELAB": {"L*": 75, "a*": 0, "b*": 3, "C*": 3}, "sunlight_absorbed_by_an_opaque_piece_percent": 45, "daylight_through_a_10_nm_film_percent": 31, "width_of_hyperbolic_range_eV": 0.0, "absorption_of_a_small_sphere_in_water_um2_per_um3": {"400 to 700 nm": 18, "700 to 1350 nm": 7.0}, "mean_interband_ε2_from_800_to_2500_nm": 36}, "ground_state": {"method": "r²SCAN", "program": "dft", "energy_above_hull_meV_per_atom": 68, "magnetic_order": "none"}, "notes_on_the_results": {"notes": ["The free electrons' plasma energy is 2.82 eV (2.7 along a, 3.0 along b and 2.8 along c). The plasmon is given for light polarised along b, where the crystal conducts best. That polarisation's ε₁ first rises through zero at 3.30 eV, but with an ε₂ of 8.8 that is too damped to count as a plasmon. The lowest zero that is sharp, or has little loss, is the plasmon at 10.92 eV.", "For light polarised along b, the ε₂ of the transitions between bands is already over 1 at 0.3 eV, the lowest energy that is looked at, so no onset is given. A clear window, in which it stays under 1 just above the plasmon, is looked for only where the plasmon lies under 5 eV.", "At 633 nm, by axis, ε is −1.7 + 17i along a, −1.9 + 18i along b and 2.7 + 12i along c. Depending on the polarisation, it reflects 53% along a, 54% along b and 41% along c, a contrast of 13 points.", "The absorption of a small sphere of it in water has no strong, clear peak between 0.5 and 5 eV, but rises to 62 μm² per μm³ by 5 eV. The sphere's plasmon needs ε₁ near −3.5 and a small ε₂.", "From 1.74 eV to 4.23 eV, ε₁ is negative for one polarisation and positive for another, and that is the widest of several such stretches. But to count as hyperbolic it has to be larger in size than ε₂ in both, and no such range is 0.05 eV wide. Within that stretch it comes nearest at 2.36 eV, where ε is 0.25 + 14i along a, −3.2 + 13i along b and 3.3 + 13i along c."]}, "run_times": {"this_property": ["r²SCAN single point with independent-particle optics (20 atoms, 180 k-points, 90-point k-mesh for the optics, 363 bands, k·p interpolation between the k-points): 3.1 min on 16 vCPUs (Intel Xeon)."]}}